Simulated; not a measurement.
{"formula": "Ca2Rh3Bi4", "space_group": "Fmmm", "property": "electric field gradients and quadrupole couplings", "method": {"name": "r²SCAN", "program": "dft", "known_error": "In our tests on 74 crystals, none a known magnet or with a U, 83 quadrupole couplings lay typically 10% from the measured ones, but small ones can be far off, and in four salts with nearly degenerate d orbitals Fe's Mössbauer splittings were mostly 1.6 to 3 times too large."}, "notes": ["The gradients are for atoms at rest. Vzz is the tensor's principal value of largest size. A coupling is the size of eQVzz/h, for the isotope's tabulated quadrupole moment Q (Stone, IAEA, INDC(NDS)-0833, 2021, and for Bi arXiv:2503.19488). A site's number counts its element's sites in the structure's order. The gradients are calculated with harder PAW data than usual, which can change the gradients at elements other than Bi by about a tenth.", "Spin–orbit coupling is left out, which can move the gradients at and beside Bi. In our tests it moved some heavy elements' by next to nothing, and Bi's in Bi₂Se₃ by over half.", "The gradients are those of the magnetic state, whose order, uneven filling of the orbitals or slight distortion can give a site a gradient or an asymmetry that the structure's symmetry forbids. Where it makes a site's atoms differ, the largest is given. An NQR line leaves out the hyperfine field of that order, which would split it.", "The remaining notes are on the crystal's structure and ground state.", "The magnetic orders were compared without spin–orbit coupling, which is strong on Rh, and can change which is lowest."], "caution": "Some of these results are doubtful; see the notes after them.", "values": {"sites": {"Ca": {"Vzz_1e21_V_per_m2": 2.89, "asymmetry": 0.28, "isotope": "43Ca", "quadrupole_coupling_size_MHz": 2.85, "highest_NQR_line_MHz": 0.605}, "Rh1": {"Vzz_1e21_V_per_m2": -3.72, "asymmetry": 0.37}, "Rh2": {"Vzz_1e21_V_per_m2": -3.71, "asymmetry": 0.28}, "Bi": {"Vzz_1e21_V_per_m2": -47.1, "asymmetry": 0.17, "Vzz_axis": "at 44° to its shortest bond (to Rh)", "isotope": "209Bi", "quadrupole_coupling_size_MHz": 480, "highest_NQR_line_MHz": 79.9}}}, "structure": {"cell": {"a": 5.896, "b": 10.548, "c": 14.179}, "sites": [["Ca", "8i", 0, 0, 0.3838], ["Rh", "4a", 0, 0, 0], ["Rh", "8e", 0.25, 0.25, 0], ["Bi", "16m", 0, 0.1598, 0.1489]], "relaxed_in": "r²SCAN", "starting_structure": "a calculated one from the Alexandria database"}, "ground_state": {"method": "r²SCAN", "program": "dft", "energy_above_hull_meV_per_atom": 85, "magnetic_order": "ferromagnetic", "kind_of_order_is_decided_in_this_method": false}, "notes_on_the_results": {"notes": ["By Löwdin's projections, Bi's p orbital along the axis of Vzz holds 1.24 electrons, and the two across it 1.07 each on average. These counts move charge from anions to cations, so they compare only between sites with like neighbours, and to about 0.03 electron. In our tests an imbalance of under 0.2 electron followed the gradient poorly.", "At Ca, Rh1 and Rh2, a coarser mesh of k-points may change the gradient by up to a quarter, or by 0.04 × 10²¹ V/m² where it is small.", "The remaining notes are on the crystal's structure and ground state.", "The magnetic order is undecided, since the lowest states are too close to rank with confidence. DFT often gives a metal weak moments that the real one lacks, so this one's may not be real."]}, "run_times": {"this_property": ["r²SCAN single point with electric field gradients, 2 runs (9 atoms, spin-polarised, 800 eV cutoff): 2.1 min (1,920 k-points) and 2.1 min (864 k-points) on 16 vCPUs (AMD EPYC).", "r²SCAN single point (9 atoms, 480 k-points, spin-polarised): 40 s on 16 vCPUs (AMD EPYC).", "Together these used 78 vCPU-minutes."]}}